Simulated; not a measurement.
{"formula": "Zr2Au", "space_group": "I4/mmm", "property": "electron–phonon coupling and superconductivity", "method": {"name": "An attempt at harmonic phonons and their coupling to the electrons by linear response in r²SCAN, without spin–orbit coupling", "program": "dft", "known_error": "In our tests, several metals that have been made had an imaginary phonon in PBEsol, and of the 48 that didn't, three had one in r²SCAN."}, "caution": "The crystal's structure or ground state is in some doubt; see the notes after the results.", "values": {"electron_phonon_coupling_lambda": null, "superconducting_temperature_K": null}, "structure": {"cell": {"a": 3.297, "c": 11.667}, "sites": [["Zr", "4e", 0, 0, 0.3402], ["Au", "2a", 0, 0, 0]], "relaxed_in": "r²SCAN", "starting_structure": "a measured one from the Crystallography Open Database"}, "ground_state": {"method": "r²SCAN", "program": "dft", "energy_above_hull_meV_per_atom": 0, "magnetic_order": "none"}, "notes_on_the_results": {"notes": ["No value is given. In r²SCAN it has an imaginary harmonic phonon, of 3.2i meV at q = (0.4, 0, 0.67) in the reciprocal axes of the cell that is given. The crystal may distort, or be held by its atoms' own motion, or the functional may be wrong. A mode this small can also come from too few k-points. In that phonon, Au has 67% of the atoms' mean square displacement and Zr 33%. That displacement is 61% along c and 39% in the plane of a and b. Of the mean square motion between Au and its nearest neighbours (Zr), 10% is along the bonds and the rest across them. There were 3 runs, in which the phonons' mesh, the k-points and the Fermi surface's mesh stood for supercells of the following widths. At 12, 35 and 117 Å, a calculated phonon was imaginary, at 1.7i meV. At 13, 40 and 132 Å, some phonons came out imaginary between the calculated wavevectors. At 16, 33 and 132 Å, a calculated phonon was imaginary, at 3.2i meV. Spin–orbit coupling is left out, which may matter with Au.", "The remaining notes are on the crystal's structure and ground state.", "Learned potentials relaxed some other structures of this formula and put them higher, and DFT didn't calculate them, so one may still be lower."]}, "run_times": {"this_property": ["r²SCAN single point (3 atoms, 147 k-points): 3 s on 4 vCPUs (Intel Xeon 6975P-C).", "r²SCAN relaxation, 2 runs (3 atoms, 4 steps): 6 s (576 k-points) and 26 s (3,200 k-points) on 4 vCPUs (Intel Xeon).", "r²SCAN DFPT electron–phonon coupling with its ground state, Boltzmann resistivity and Eliashberg equations, completed despite an imaginary phonon, 2 runs (3 atoms): 12 min (675 k-points, 25-point q-mesh, 25,000-point fine k- and q-mesh) and 26 min (864 k-points, 32-point q-mesh, 32,000-point fine k- and q-mesh) on 16 vCPUs (AMD EPYC).", "r²SCAN DFPT electron–phonon coupling with its ground state, Boltzmann resistivity and Eliashberg equations, stopped early after an imaginary phonon (3 atoms, 600 k-points, 75-point q-mesh): 55 s on 60 vCPUs (Intel Xeon).", "Together these used 11 vCPU-hours."]}}